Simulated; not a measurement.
{"formula": "BaZn(BO3)F", "space_group": "P-6", "property": "spin–orbit splittings at the band edges", "method": {"name": "r²SCAN with spin–orbit coupling", "program": "dft", "known_error": "In our tests on 11 semiconductors with no atom heavier than tellurium, r²SCAN's split-off energies were typically 5% under the measured ones (in Carrier and Wei, arXiv:cond-mat/0403409), while its gaps are usually too narrow, and its spin splittings have had only one test against measurement (Sakano et al., arXiv:1205.3005)."}, "notes": ["The bands, and so the gap, were made self-consistent with spin–orbit coupling, with no atom moved.", "The remaining notes are on the crystal's structure and ground state.", "The gap in r²SCAN is typically 20 to 30% too narrow, by our tests."], "values": {"r²SCAN_gap_without_the_coupling_eV": 4.25, "r²SCAN_gap_with_the_coupling_eV": 4.24, "valence_top_at": "K", "conduction_bottom_at": "Γ", "valence_spin_splitting_meV": 26, "conduction_spin_splitting_meV": 0, "conduction_spin_splitting_coefficient_α_eV_Å": "under 0.05"}, "measured": ["Measured: optical gap 5.56 eV (UV cut-off)."], "structure": {"cell": {"a": 5.061, "c": 4.294}, "sites": [["Ba", "1a", 0, 0, 0], ["Zn", "1d", "1/3", "2/3", 0.5], ["B", "1f", "2/3", "1/3", 0.5], ["O", "3k", 0.3836, 0.074, 0.5], ["F", "1c", "1/3", "2/3", 0]], "relaxed_in": "r²SCAN", "starting_structure": "a measured one from the Crystallography Open Database"}, "ground_state": {"method": "r²SCAN", "program": "dft", "energy_above_hull_meV_per_atom": 8, "magnetic_order": "none"}, "notes_on_the_results": {"notes": ["Without the coupling, neither edge is a threefold level that lies clear of the other bands, so no split-off energy is given.", "Spins at the valence edge: the band's two branches lie 26 meV apart, with their spins along [0 0 1]. The edge is a valley away from the k-points at which time reversal makes them meet, so it has no Rashba coefficient.", "Spins at the conduction edge: the band's two branches lie within 1 meV of each other. Near Γ they have no splitting that is linear in k, or one with a coefficient under 0.05 eV Å."]}, "run_times": {"this_property": ["r²SCAN+SOC single point with band energies (7 atoms, 150 k-points, with a search for the band edges): 19 s on 16 vCPUs (AMD EPYC)."]}}